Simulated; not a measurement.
{"formula": "Ba3Ga2O6", "space_group": "I4/mmm", "property": "infrared spectrum", "method": {"name": "r²SCAN, from the harmonic vibrations at Γ and the Born charges", "program": "dft", "known_error": "In our tests of r²SCAN on 200 measured infrared and Raman lines of 41 crystals, half of the frequencies were within 1.6% and nine in ten within 7%, soft ones worst, but no intensity was compared with a measurement."}, "notes": ["By symmetry, the optical modes are 4A1g + B1g + 5Eg, seen in Raman spectra alone; 4A2u + 5Eu, seen in infrared spectra alone; and B2u, seen in neither.", "Only a few kinds of bond are examined in naming a mode's motion, so it may also stretch others.", "The lines are at their harmonic, transverse frequencies. Stability away from Γ wasn't calculated. Intensities are areas, averaged over directions and for a mole of the formula as it's written. A relative one has the largest as 100, and is null where symmetry forbids the line. Brackets give the direction of the field that is absorbed. Only the main shares of the kinetic energy are given.", "The remaining notes are on the crystal's structure and ground state.", "The gap in r²SCAN is typically 20 to 30% too narrow, by our tests."], "values": {"infrared_active_lines": 9, "strongest_line_cm-1": 225, "its_intensity_km_per_mol": 4922, "total_intensity_km_per_mol": 7770, "highest_polar_longitudinal_frequency_cm-1": 636, "lines": [{"frequency_cm-1": 66, "symmetry": "Eg", "relative_intensity": null, "raman_active": true, "kinetic_energy": "Ba 64%, Ga 25%"}, {"frequency_cm-1": 91, "symmetry": "Eu (⊥ c)", "relative_intensity": 0, "raman_active": false, "kinetic_energy": "Ba 98%"}, {"frequency_cm-1": 125, "symmetry": "A1g", "relative_intensity": null, "raman_active": true, "kinetic_energy": "Ba 77%"}, {"frequency_cm-1": 149, "symmetry": "A2u (∥ c)", "relative_intensity": 7, "raman_active": false, "kinetic_energy": "Ba 53%, Ga 27%, O 20%"}, {"frequency_cm-1": 154, "symmetry": "Eg", "relative_intensity": null, "raman_active": true, "kinetic_energy": "Ga 49%, Ba 36%"}, {"frequency_cm-1": 159, "symmetry": "Eu (⊥ c)", "relative_intensity": 4, "raman_active": false, "kinetic_energy": "Ga 53%, Ba 35%"}, {"frequency_cm-1": 169, "symmetry": "A2u (∥ c)", "relative_intensity": 4, "raman_active": false, "kinetic_energy": "Ba 81%"}, {"frequency_cm-1": 177, "symmetry": "A1g", "relative_intensity": null, "raman_active": true, "kinetic_energy": "Ga 65%, Ba 22%"}, {"frequency_cm-1": 225, "symmetry": "Eu (⊥ c)", "relative_intensity": 100, "raman_active": false, "kinetic_energy": "O 75%, Ga 24%", "motion": "stretches Ga–O"}, {"frequency_cm-1": 227, "symmetry": "B2u", "relative_intensity": null, "raman_active": false, "kinetic_energy": "O 100%"}, {"frequency_cm-1": 228, "symmetry": "Eg", "relative_intensity": null, "raman_active": true, "kinetic_energy": "O 76%, Ga 24%", "motion": "stretches Ga–O"}, {"frequency_cm-1": 262, "symmetry": "B1g", "relative_intensity": null, "raman_active": true, "kinetic_energy": "O 100%"}, {"frequency_cm-1": 268, "symmetry": "Eu (⊥ c)", "relative_intensity": 6, "raman_active": false, "kinetic_energy": "O 98%"}, {"frequency_cm-1": 279, "symmetry": "Eg", "relative_intensity": null, "raman_active": true, "kinetic_energy": "O 99%"}, {"frequency_cm-1": 366, "symmetry": "A2u (∥ c)", "relative_intensity": 20, "raman_active": false, "kinetic_energy": "O 68%, Ga 31%"}, {"frequency_cm-1": 446, "symmetry": "A1g", "relative_intensity": null, "raman_active": true, "kinetic_energy": "O 94%"}, {"frequency_cm-1": 449, "symmetry": "Eu (⊥ c)", "relative_intensity": 8, "raman_active": false, "kinetic_energy": "O 100%", "motion": "stretches Ga–O"}, {"frequency_cm-1": 451, "symmetry": "Eg", "relative_intensity": null, "raman_active": true, "kinetic_energy": "O 100%", "motion": "stretches Ga–O"}, {"frequency_cm-1": 587, "symmetry": "A2u (∥ c)", "relative_intensity": 10, "raman_active": false, "kinetic_energy": "O 90%", "motion": "stretches Ga–O"}, {"frequency_cm-1": 599, "symmetry": "A1g", "relative_intensity": null, "raman_active": true, "kinetic_energy": "O 84%, Ga 15%", "motion": "stretches Ga–O"}]}, "structure": {"cell": {"a": 3.962, "c": 21.65}, "sites": [["Ba", "2a", 0, 0, 0], ["Ba", "4e", 0, 0, 0.182], ["Ga", "4e", 0, 0, 0.3947], ["O", "4e", 0, 0, 0.3084], ["O", "8g", 0, 0.5, 0.0873]], "relaxed_in": "r²SCAN", "starting_structure": "a calculated one from the Open Quantum Materials Database"}, "ground_state": {"method": "r²SCAN", "program": "dft", "energy_above_hull_meV_per_atom": 80, "magnetic_order": "none"}, "notes_on_the_results": {"notes": ["The Born charges, as means over directions and each element's atoms, are 2.68 for Ba, 3.10 for Ga and −2.37 for O. A line's dipole needn't follow from the mean Born charges, since their principal values run from 2.21 to 3.75 for Ba, from 1.82 to 3.73 for Ga and from −3.19 to −1.95 for O."]}, "run_times": {"this_property": ["r²SCAN DFPT Γ-point phonons, permittivity and Born charges with their ground state (11 atoms, 100 k-points, further k-points of its own for the field's response): 22 s on 16 vCPUs (AMD EPYC)."]}}